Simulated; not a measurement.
{"formula": "CoIn3", "space_group": "P4_2/mnm", "property": "Seebeck coefficient against doping and temperature", "of": {"carriers": "electrons"}, "method": {"name": "Boltzmann equation at a constant relaxation time, on HSE06's bands with spin–orbit coupling, as our own script fitted them to its levels and r²SCAN's", "program": "The DFT code and BoltzTraP2 26.3.1", "known_error": "In our tests on five undoped semimetals at 300 K, it had the wrong sign in two, and missed the measured coefficients by 8 to 79 μV/K, while it gave another, Fe₂VAl, a false gap of about 1 eV. In later tests with the DFT code on ScAs and WSi₂, whose bands overlap by over 1 eV, it had the right signs, and missed their small coefficients by up to 7 μV/K. Our only test on a doped crystal whose bands overlap by over 0.1 eV in r²SCAN was Cu₃SbSe₄, which is really a semiconductor, and there it missed measured coefficients by up to 370 μV/K."}, "notes": ["BoltzTraP2 interpolated the bands from 627 k-points that symmetry leaves distinct, and misses further points near the edges by about 7 meV.", "Each mass is that of one parabolic band with as many electrons and the same conductivity or Seebeck coefficient. Those are of the electrons alone, and count the undoped crystal's own among them.", "The values without an axis are for grains of all orientations side by side.", "While one sign of carrier conducts, the coefficient depends on how the relaxation time changes with energy, and not on its length. The second set of values has scattering in proportion to the density of states, which in doped crystals missed measurements by more, nearly always falling short, and sometimes had the wrong sign. Among undoped semimetals it had the measured sign in CoSi, NbP, NbAs, TaAs and ScAs, but on r²SCAN's bands not in Fe₂VAl.", "Doping only moves the Fermi level in the static crystal's bands, which is crude at 10²¹ per cm³. Phonon drag and polarons are left out, and whether the crystal can be so doped or so heated isn't calculated."], "caution": "Some of these results are doubtful; see the notes after them.", "structure": {"cell": {"a": 6.808, "c": 7.074}, "sites": [["Co", "4f", 0.1529, 0.1529, 0], ["In", "4c", 0, 0.5, 0], ["In", "8j", 0.3458, 0.3458, 0.2581]], "relaxed_in": "r²SCAN", "starting_structure": "a measured one from the Crystallography Open Database"}, "values": {"seebeck_coefficient_microvolt_per_K": null}, "ground_state": {"method": "r²SCAN", "program": "dft", "energy_above_hull_meV_per_atom": 0, "magnetic_order": "none"}, "notes_on_the_results": {"notes": ["The fit to HSE06's levels misses by more than our check allows. So the figures are only a guide, and aren't counted as this crystal's values.", "The bands are r²SCAN's, corrected by a fit to HSE06's own levels at 60 k-points. Near the edges the fit misses a point that is left out of it by about 32 meV, on average.", "The bands have an overlap of 0.87 eV, against an overlap of 0.59 eV in r²SCAN with spin–orbit coupling. A narrow gap or an overlap can change much with the method, and these results with it.", "Within 0.3 eV of their bottom, the conduction bands have minima at a point near k = (0.08, 0, 0) (4 valleys). Here k is in the reciprocal axes of the conventional cell. Near the conduction band's bottom the fit misses one of HSE06's own levels by 26 meV, so a valley there may be only the fit's, and the electrons' masses and coefficients may be well off. Valleys with a barrier of under 15 meV between them count as one.", "If the real crystal has a gap, even HSE06 may leave it too narrow or closed, since the structure was relaxed without one, which can move the bonds that set it.", "The undoped crystal's own electrons and holes change the coefficient by 10 μV/K or more up to 10²¹ per cm³ at 300 K, up to 10²¹ at 600 K and up to 10²¹ at 900 K, and the second set's often at heavier doping and lower temperature too. Those values hang on the overlap, and on giving electrons and holes the same relaxation time.", "The undoped values hang on the overlap, and the coefficient above all on the assumption that electrons and holes have the same relaxation time.", "The highest power factor is sought among the dopings of 10¹⁷ to 10²¹ per cm³ that give the coefficient the carriers' own sign, and leave the Fermi level within 0.5 eV of the overlap. At 300, 600 and 900 K it is still rising at one of those limits. At 300, 600 and 900 K its coefficient is under 100 μV/K in size, so the carriers' own conduction of heat would leave a poor thermoelectric.", "The remaining notes are on the crystal's structure and ground state.", "Learned potentials relaxed some other structures of this formula and put them higher, and DFT didn't calculate them, so one may still be lower."]}, "run_times": {"this_property": ["r²SCAN+SOC single point with band energies, 15 runs (16 atoms, 150 k-points): from 28 s (bands at 6 k-points) to 75 s (bands at 65 k-points) on 16 vCPUs (AMD EPYC), summing to 13 min.", "Gaussian-process model of a hybrid's correction to the bands, 5 runs: 2 to 4 s each on 4 vCPUs (AMD EPYC), summing to 14 s.", "HSE06+SOC single point with band energies, 9 runs (16 atoms, 3×3×3 k-mesh, bands at 6 k-points, light settings): 6.9 to 9.7 min each on 32 vCPUs (AMD EPYC), summing to 69 min.", "BoltzTraP2, band interpolation and Boltzmann transport (16 atoms, 24 bands, 627 irreducible k-points): 13 s on 4 vCPUs (AMD EPYC).", "BoltzTraP2, band interpolation and search for valleys (16 atoms, 24 bands, 627 irreducible k-points): 8 s on 4 vCPUs (AMD EPYC).", "Together these used 40 vCPU-hours."]}}